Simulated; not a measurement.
{"molecule": "SeHI", "what": "The cross section and rate for the ionisation of hydridoiodoselenium by electrons, with its polarisability, in the gas", "formula": "HISe", "about": "Each species is calculated as one molecule in vacuum, in its lowest form found. Molecules are chosen to fill series, and some have never been made.", "series": ["The ions of MHI, in the gas", "The ions of SeHX, in the gas", "The ions of SeH₂₋ₙIₙ, in the gas"], "method": {"structure": "The lowest form found of the neutral, a singlet, from starts that the learned potential OrbMol-v2 proposed. It was relaxed in ωB97X-D3(BJ), in PySCF.", "cross_section": "The binary-encounter-Bethe (BEB) model of Kim and Rudd (Phys. Rev. A 50, 3954), a formula with no fitted constant, on the binding and kinetic energies of Hartree–Fock orbitals from PySCF 2.15.1. Those are in def2-TZVP. The level with the largest share (93%) of the orbital that ωB97X-D3(BJ)'s ion lacks is moved to ωB97M-V's vertical ionisation energy, as is any that lies above that, and the others keep Hartree–Fock's energies, which are often too deep. The rates depend strongly on those levels, so they're rougher than the peak. It's the total over all the ions that a collision gives, but leaves out excitation followed by autoionisation. Orbitals of like energies are listed together. Atoms beyond Ne have that basis uncontracted, and SBKJC core potentials, after Huo and Kim (Chem. Phys. Lett. 319, 576). Ionisation from those cores is left out.", "on_G₀W₀'s_levels": "The same sum, on ωB97X-D3(BJ)'s orbitals in that basis, with their binding energies from PySCF's G₀W₀ (density-fitted, by analytic continuation), and with no level moved. Each estimates a band of the photoelectron spectrum, without spin–orbit coupling, though beyond about 20 eV a real band often breaks up into satellites. Levels that DFT puts deeper than 40 eV only keep DFT's energies, and are marked so. A level's make-up is Löwdin's, in the free atoms' orbitals.", "dipole_and_polarisability": "ωB97M-V without its VV10 term, in PySCF, with all electrons in x2c-TZVPPall and diffuse functions. The polarisability is the electronic part alone, from the dipole in small static fields."}, "checks_against_measurements": ["On 13 measured peak cross sections of main-group molecules (etchants, CO2 and halides of Si, Ga, Ge and Sn), BEB on Hartree–Fock's levels is off by a mean of 1.54 Å² (20.6%), and it misses the limits that were set beforehand (20% in values, 50% in their differences, and 85% of those with the right sign). Its mean signed error is -9.8%, and its largest is 3.71 Å². Its differences between related molecules are 38% off, and 10 of the 11 that are clearly not zero have the right sign. On those 13, BEB on G₀W₀'s levels is off by 22.7%, and misses the limits too. On 7 more (alcohols, oxides of nitrogen and C2H2), which are too few to judge, the two are off by 12.5% and 20.6%, or 16.1% and 19.5% with a rough value for SiMe4.", "The rates, and the cross sections away from the peak, aren't checked.", "On 240 measured photoelectron bands up to 20 eV, of 50 small closed-shell molecules with no metal (matched in order), G₀W₀ is off by a mean of 0.24 eV (1.6%) and at most 1.0 eV, which passes the limit of 3% that was set beforehand. On 58 measured first bands of closed shells, many with heavy atoms, G₀W₀ is off by a mean of 0.15 eV (1.3%) and at most 0.5 eV, which passes the limit of 3% that was set beforehand. Radicals' aren't checked.", "On 16 measured polarisabilities (of hydrides, halides, three metallocenes and OsO4), ωB97M-V is off by a mean of 0.31 Å³ (3.6%), which passes the limit of 6% that was set beforehand, as do its trends. It had no case like this one, so this counts as unchecked."], "vertical_ionisation_energy_eV": {"ωB97M-V": 8.96, "PBE0-D3(BJ)": 8.83, "r²SCAN-D4": 8.76, "B2GP-PLYP-D3(BJ)": 8.84, "CCSD(T)": 8.91}, "Hartree–Fock_orbitals_[binding_eV,kinetic_eV,electrons]": [[9.1, 15.6, 2, "moved to the ionisation energy"], [10.4, 14.0, 2], [11.7, 12.8, 2], [12.4, 14.6, 2], [14.8, 15.4, 2], [23.1, 12.2, 2], [26.9, 9.8, 2]], "BEB_cross_section_Å²": {"10 eV": 0.263, "12 eV": 1.11, "15 eV": 2.95, "20 eV": 5.55, "30 eV": 8.33, "50 eV": 9.89, "70 eV": 9.73, "100 eV": 8.88, "200 eV": 6.42, "500 eV": 3.51, "1000 eV": 2.06}, "its_peak": {"eV": 55, "Å²": 9.93}, "BEB_rate_coefficient_for_Maxwellian_electrons_m³_per_s": {"kT = 2 eV": {"value": 5.6e-16, "with_the_methods'_highest_and_lowest_ionisation_energies": [5.6e-16, 6.1e-16]}, "kT = 3 eV": {"value": 3.8e-15, "with_the_methods'_highest_and_lowest_ionisation_energies": [3.8e-15, 4e-15]}, "kT = 5 eV": {"value": 2.1e-14, "with_the_methods'_highest_and_lowest_ionisation_energies": [2.1e-14, 2.2e-14]}, "kT = 10 eV": {"value": 8.9e-14, "with_the_methods'_highest_and_lowest_ionisation_energies": [8.9e-14, 9.1e-14]}}, "on_G₀W₀'s_levels": {"G₀W₀_levels_[binding_eV,kinetic_eV,electrons,make-up]": [[8.9, 15.9, 2, "57% Se 4p, 43% I 5p"], [10.1, 14.2, 2, "92% I 5p"], [11.2, 12.8, 2, "56% I 5p, 43% Se 4p"], [12.2, 14.8, 2, "47% Se 4p, 42% I 5p"], [14.2, 15.5, 2, "50% Se 4p, 27% H 1s"], [20.6, 12.5, 2, "60% I 5s, 26% Se 4s"], [23.6, 9.9, 2, "52% Se 4s, 32% I 5s"]], "BEB_cross_section_Å²": {"10 eV": 0.267, "12 eV": 1.27, "15 eV": 3.25, "20 eV": 5.93, "30 eV": 8.96, "50 eV": 10.5, "70 eV": 10.3, "100 eV": 9.39, "200 eV": 6.76, "500 eV": 3.68, "1000 eV": 2.16}, "its_peak": {"eV": 54, "Å²": 10.6}, "BEB_rate_coefficient_for_Maxwellian_electrons_m³_per_s": {"kT = 2 eV": 6.1e-16, "kT = 3 eV": 4.2e-15, "kT = 5 eV": 2.3e-14, "kT = 10 eV": 9.6e-14}, "agreement": "Its first level, at 8.95 eV, is 1% below ωB97M-V's vertical ionisation energy without its spin–orbit shift. Its peak is 6% above that on Hartree–Fock's levels, and its rate at kT = 3 eV is 9% above theirs."}, "in_ωB97M-V": {"dipole_moment_D": 0.78, "mean_polarisability_Å³": 9.59}, "atoms_in_ωB97X-D3(BJ)_Å": "Se 0.000 0.000 0.000; H 0.615 -1.244 0.467; I -2.262 -0.584 0.842", "run_times": ["ωB97X-D3(BJ) relaxations of a neutral species, with its vibrations, and its single points in four functionals and with spin–orbit coupling, and its ions at that structure, its Hartree–Fock orbitals and its dipole in small fields, in PySCF (3 atoms): 162 s on 4 vCPUs (AMD EPYC).", "ωB97X-D3(BJ) single points of a neutral and its cation, with the neutral's Hartree–Fock orbitals and G0W0 levels, in PySCF (3 atoms): 27 s on 4 vCPUs (Intel Xeon)."]}